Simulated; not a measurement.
{"material": "amorphous Ta₅₉Nb₄₁ oxide", "family": "optical oxide films and glasses", "design": {"base": "Ta", "second": "Nb", "second_percent": 41, "third": null, "third_percent": 0, "fourth": null, "fourth_percent": 0}, "nominal_atomic_percent": {"Nb": 11.71, "O": 71.43, "Ta": 16.86}, "method": "One cell of this glass, which learned potentials quenched from the melt and DFT then relaxed. One cell's values scatter about the glass's. Springs kept the hot anions from pairing. So fast a quench leaves more disorder than a real glass has, and the composition may really crystallise or unmix. VASP then calculated the cells in r²SCAN+rVV10 at one k-point, without spin. A learned potential proposes how the ions follow a strain or a field, and directions in which it slides are pinned. That can leave one cell's modulus a fifth too high. The moduli are Voigt's averages, an upper bound. Neighbours are counted within 1.32 times the cation's usual distance to its three nearest anions, and their means are over the cations. The mean bond length averages each kind of bond's median. The formation energy is from the elements' crystals and molecules, with no correction. The electrons' responses are plain r²SCAN's. The spectrum is of independent electrons on a finer mesh, with the empty bands raised by HSE06's shift. Tauc's line is fitted where α is 30,000 to 200,000 per cm, and no gap is given where it ends well below the cells' lowest transitions. The index is at 633 nm, from ε∞ in a finite field, with that spectrum's dispersion.", "check_against_measurements": {"summary": "Against measurements on dense films and bulk glasses of oxides and oxynitrides, this method's mean error, and its root-mean-square error in a change, were: density 1% low and 5% (45 cases); Young's modulus 18% low and 21% (29 cases); index 1% high and 3% (34 cases); dielectric constant κ 3% low and 37% (76 cases); Tauc gap 13% low and 23% (31 cases, and 1 with no value). Over amorphous materials of all sorts, they were 1% high and 2% for 50 bond lengths, and 1% high and 13% for 53 coordination numbers. No formation energy or thermal conductivity was compared.", "properties": {"density": {"bar": "met", "least_change_taken_as_resolved": "12%"}, "Young's modulus": {"bar": "missed, with an error in a change of 21% (23% among films), against a bar of 11% and 64% for predicting no change", "least_change_taken_as_resolved": "26%"}, "refractive index": {"bar": "missed, with an error in a change of 4.1% among films, against a bar of 3.5% and 19% for predicting no change", "least_change_taken_as_resolved": "7%"}, "dielectric constant κ": {"bar": "missed, with an error in a change of 37% (45% among films), against a bar of 15% and 90% for predicting no change", "least_change_taken_as_resolved": "57%"}, "Tauc gap": {"bar": "missed, with an error in a change of 23%, against a bar of 9% and 39% for predicting no change", "least_change_taken_as_resolved": "26%"}, "mean bond length": {"bar": "missed, with an error in a change of 2.7% among films, against a bar of 2% and 22% for predicting no change", "least_change_taken_as_resolved": "4%"}, "mean coordination number": {"bar": "missed, with an error in a change of 13% (15% among films), against a bar of 10% and 69% for predicting no change", "least_change_taken_as_resolved": "17%"}}}, "atoms_in_the_cell": {"Nb": 12, "O": 70, "Ta": 16}, "density_g_per_cm3": 5.76, "youngs_modulus_gpa": 67.742, "mean_coordination": 5.393, "mean_bond_length_angstrom": 1.938, "formation_energy_ev_per_atom": -2.929, "static_dielectric_constant": 20.657, "refractive_index": 2.084, "tauc_gap_ev": 4.348, "bulk_modulus_gpa": 43.724, "shear_modulus_gpa": 27.276, "electronic_dielectric_constant": 4.144, "hse06_gap_between_levels_at_gamma_ev": 4.46, "failures": [], "structure_from_the_learned_potential": {"cubic_cell_side_angstrom": 11.454, "positions_angstrom": {"Nb": [[7.379, 2.47, 2.623], [1.62, 9.222, 4.864], [9.706, 8.207, 10.933], [1.908, 2.909, 8.095], [7.701, 9.168, 7.439], [0.719, 3.607, 4.507], [4.976, 4.755, 11.064], [7.717, 5.801, 1.271], [10.789, 1.199, 2.214], [3.07, 5.866, 3.988], [2.522, 11.007, 1.603], [9.931, 6.054, 4.017]], "O": [[9.461, 1.599, 6.862], [10.371, 11.262, 3.487], [4.992, 2.742, 10.769], [4.714, 0.189, 5.789], [8.031, 5.686, 4.59], [6.841, 9.873, 0.581], [10.302, 5.241, 8.068], [0.904, 7.198, 7.949], [1.99, 2.37, 9.898], [2.997, 1.534, 0.788], [3.385, 0.422, 3.152], [4.289, 10.983, 0.404], [11.307, 9.405, 5.298], [2.318, 6.943, 10.825], [6.363, 8.216, 4.301], [8.417, 6.898, 11.283], [4.504, 2.571, 5.052], [2.94, 5.606, 5.951], [9.253, 2.38, 2.615], [3.214, 4.234, 0.493], [10.904, 7.068, 9.926], [8.318, 3.445, 8.024], [7.159, 1.351, 0.995], [8.6, 9.665, 5.677], [5.801, 9.36, 6.706], [6.226, 0.307, 10.465], [9.345, 8.43, 8.221], [2.652, 6.601, 2.271], [2.419, 4.109, 3.706], [4.897, 5.987, 4.091], [3.856, 7.54, 7.812], [2.364, 9.289, 0.829], [10.588, 8.488, 0.911], [5.249, 2.014, 2.248], [0.313, 1.981, 3.834], [9.608, 0.466, 0.883], [0.183, 5.358, 3.729], [4.675, 5.411, 9.395], [9.324, 5.536, 2.213], [6.848, 4.716, 11.33], [4.631, 8.649, 2.094], [0.367, 2.649, 1.318], [4.284, 10.345, 8.966], [2.098, 4.928, 8.534], [2.094, 7.49, 4.623], [9.065, 9.986, 10.5], [7.418, 7.403, 6.657], [7.753, 11.065, 7.677], [5.568, 5.567, 6.599], [4.813, 6.215, 0.739], [1.369, 3.311, 6.177], [6.752, 9.079, 9.195], [5.866, 10.812, 3.286], [7.008, 4.248, 2.427], [0.747, 4.587, 10.838], [6.144, 1.841, 7.642], [0.803, 0.11, 1.377], [2.776, 1.321, 7.484], [10.026, 7.831, 3.546], [6.881, 1.712, 4.217], [10.293, 4.033, 5.398], [10.293, 6.804, 5.844], [3.845, 3.553, 7.578], [8.282, 9.67, 2.841], [2.728, 9.847, 6.285], [6.992, 7.253, 2.039], [1.862, 9.995, 3.263], [8.583, 1.199, 9.808], [11.448, 2.814, 8.244], [4.581, 8.353, 10.872]], "Ta": [[6.432, 9.134, 2.6], [1.123, 6.067, 9.798], [10.557, 7.032, 7.642], [7.986, 1.459, 8.032], [5.107, 1.305, 0.44], [9.631, 9.647, 4.156], [10.004, 3.477, 7.21], [8.164, 0.007, 11.238], [1.84, 3.045, 0.205], [3.948, 5.57, 7.511], [5.552, 9.824, 10.455], [6.539, 6.565, 5.21], [4.977, 0.902, 3.985], [3.456, 7.681, 0.919], [4.492, 1.852, 6.755], [4.144, 9.336, 7.423]]}}, "structure_relaxed_by_dft": {"cubic_cell_side_angstrom": 11.393, "positions_angstrom": {"Nb": [[7.273, 2.423, 2.689], [1.534, 9.108, 4.785], [9.602, 8.179, 10.877], [1.887, 2.924, 8.134], [7.721, 9.176, 7.365], [0.668, 3.579, 4.491], [4.96, 4.739, 10.979], [7.616, 5.727, 1.222], [10.712, 1.203, 2.221], [3.062, 5.78, 3.966], [2.462, 10.89, 1.585], [9.825, 5.906, 3.988]], "O": [[9.558, 1.625, 6.81], [10.395, 11.145, 3.43], [4.945, 2.726, 10.747], [4.643, 0.122, 5.939], [7.949, 5.535, 4.584], [6.758, 9.822, 0.541], [10.556, 5.232, 8.069], [0.996, 7.273, 7.888], [2.122, 2.412, 9.929], [2.991, 1.524, 0.881], [3.33, 0.263, 3.193], [4.214, 10.908, 0.341], [11.168, 9.24, 5.284], [2.307, 6.837, 10.762], [6.346, 8.115, 4.256], [8.342, 6.824, 11.18], [4.398, 2.485, 5.063], [2.874, 5.533, 5.924], [9.153, 2.322, 2.693], [3.24, 4.244, 0.588], [10.846, 7.113, 9.85], [8.477, 3.51, 7.98], [7.073, 1.307, 1.049], [8.522, 9.679, 5.584], [5.909, 9.351, 6.537], [6.171, 0.33, 10.397], [9.372, 8.45, 8.106], [2.69, 6.523, 2.23], [2.395, 4.0, 3.745], [4.874, 5.907, 4.1], [3.898, 7.703, 7.514], [2.31, 9.193, 0.742], [10.45, 8.42, 0.95], [5.181, 1.902, 2.338], [0.289, 1.927, 3.889], [9.546, 0.517, 0.872], [0.144, 5.248, 3.575], [4.609, 5.466, 9.336], [9.201, 5.408, 2.156], [6.828, 4.609, 11.195], [4.595, 8.639, 2.038], [0.376, 2.672, 1.416], [4.306, 10.375, 8.802], [2.095, 4.95, 8.499], [2.073, 7.388, 4.569], [9.015, 9.969, 10.442], [7.472, 7.349, 6.628], [7.823, 11.073, 7.658], [5.504, 5.568, 6.62], [4.914, 6.197, 0.722], [1.056, 3.379, 6.31], [6.745, 9.067, 9.102], [5.821, 10.667, 3.418], [6.864, 4.183, 2.393], [0.74, 4.536, 10.834], [6.211, 1.933, 7.566], [0.783, 0.127, 1.318], [2.735, 1.356, 7.486], [9.796, 7.71, 3.543], [6.79, 1.666, 4.294], [10.174, 4.049, 5.295], [10.326, 6.669, 5.773], [3.825, 3.592, 7.55], [8.23, 9.714, 2.731], [2.632, 9.873, 6.101], [7.01, 7.238, 2.02], [1.708, 9.835, 3.147], [8.538, 1.272, 9.782], [0.011, 2.724, 8.445], [4.527, 8.292, 10.725]], "Ta": [[6.417, 9.049, 2.566], [1.048, 6.008, 9.757], [10.608, 7.048, 7.55], [8.043, 1.539, 7.972], [5.046, 1.277, 0.473], [9.555, 9.562, 4.076], [10.164, 3.462, 7.169], [8.094, 0.044, 11.174], [1.862, 3.061, 0.295], [3.861, 5.74, 7.492], [5.495, 9.781, 10.333], [6.521, 6.504, 5.241], [4.905, 0.798, 4.046], [3.447, 7.633, 0.877], [4.475, 1.925, 6.81], [4.205, 9.563, 7.144]]}}, "run_times": ["melt and quench on the learned potential PET-MAD-S 1.6, 6 runs (98 atoms): 3,886 to 10,199 s each on 4 vCPUs (AMD EPYC, Intel Xeon).", "r²SCAN+rVV10 relaxation in VASP, 6 runs (98 atoms): 433 to 1,427 s each on 16 vCPUs (AMD EPYC, Intel Xeon).", "r²SCAN response to a field in VASP, 4 runs (98 atoms): 1,511 to 2,374 s each on 16 vCPUs (AMD EPYC, Intel Xeon).", "r²SCAN+rVV10 force constants in VASP, 4 runs (98 atoms): 533 to 854 s each on 16 vCPUs (AMD EPYC, Intel Xeon).", "r²SCAN+rVV10 elastic constants in VASP, 6 runs (98 atoms): 899 to 1,045 s each on 16 vCPUs (AMD EPYC, Intel Xeon).", "HSE06 levels in VASP, 4 runs (98 atoms): 208 to 426 s each on 16 vCPUs (AMD EPYC, Intel Xeon).", "r²SCAN optical spectrum in VASP, 4 runs (98 atoms): 503 to 952 s each on 16 vCPUs (AMD EPYC, Intel Xeon).", "r²SCAN response to a field in VASP (again, by damped steps, as the Born charges had missed their sum rule), 2 runs (98 atoms): 3,010 to 3,708 s each on 16 vCPUs (Intel Xeon)."]}